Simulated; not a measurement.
{"formula": "TlSbO2", "space_group": "C2/c", "property": "Mössbauer parameters", "of": {"nucleus": "121Sb"}, "method": {"name": "r²SCAN+rVV10", "program": "dft", "known_error": "In our tests its isomer shifts missed 16 measured ones by 0.5 mm/s on average, and its quadrupole couplings missed 83 measured ones of various elements, three of them Sb's, by 10% in the median."}, "notes": ["The parameters are for atoms at rest. Velocities are for the γ ray of 37.13 keV. The coupling is eQVzz, for the ground level's tabulated quadrupole moment Q of −543 mb (Stone, IAEA, INDC(NDS)-0833, 2021).", "The isomer shift is against InSb, from the density at the nucleus by a straight line that is fitted to the measured shifts of 16 sites. In our tests that line put InSb itself at +0.47 mm/s, and not at zero. How well it ranks similar crystals hasn't been tested.", "Spin–orbit coupling is left out, which can move the gradients at and beside Tl and Sb. In our tests it moved some heavy elements' by next to nothing, and Bi's in Bi₂Se₃ by over half.", "The remaining notes are on the crystal's structure and ground state.", "The gap in r²SCAN+rVV10 is typically 20 to 30% too narrow, by our tests."], "values": {"sites": {"Sb": {"isomer_shift_mm_per_s": -1.51, "quadrupole_coupling_mm_per_s": 14.67, "Vzz_1e21_V_per_m2": -33.5, "asymmetry": 0.4, "Vzz_axis": "along b"}}}, "structure": {"cell": {"a": 7.326, "b": 10.269, "c": 5.414, "beta": 128.6}, "sites": [["Tl", "4e", 0, 0.1462, 0.25], ["Sb", "4e", 0, 0.5888, 0.25], ["O", "8f", 0.2154, 0.4796, 0.2247]], "relaxed_in": "r²SCAN+rVV10", "starting_structure": "a calculated one from the Open Quantum Materials Database"}, "ground_state": {"method": "r²SCAN+rVV10", "program": "dft", "energy_above_hull_meV_per_atom": 10, "magnetic_order": "none"}, "notes_on_the_results": {"notes": ["By Löwdin's projections, Sb's valence shell holds 1.56 s and 2.02 p electrons, of which the p orbital along the axis of Vzz holds 0.93 electrons, and the two across it 0.55 each on average. These counts move charge from anions to cations, so they compare only between sites with like neighbours, and to about 0.03 electron. In our tests such counts followed large changes of a gradient, but not always those of about 10%. In a few test crystals an s electron was worth about −19 mm/s of shift, and a p electron +1.", "The remaining notes are on the crystal's structure and ground state.", "The crystal lies 10 meV per atom above another structure of this formula, one from our own calculations in space group Pbcm."]}, "run_times": {"this_property": ["r²SCAN+rVV10 single point with electric field gradients (8 atoms, 245 k-points): 26 s on 4 vCPUs (Intel Xeon).", "r²SCAN+rVV10 single point (8 atoms, 245 k-points): 30 s on 4 vCPUs (Intel Xeon).", "Together these used 3.7 vCPU-minutes."]}}